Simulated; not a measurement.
{"formula": "NH4HF2", "space_group": "Pmna", "property": "orbital make-up of the electronic states", "method": {"name": "r²SCAN+rVV10, with Löwdin's projections of the states", "program": "our DFT code", "known_error": "In our tests on 61 crystals, our DFT code and VASP agreed within 0.05 eV on a centre and 1 point on a share nine times in ten, but another choice of orbitals often changes a share by 10 to 60% of itself, and typically moves a centre by 0.1 eV, or by 0.3 for an early metal's d and 0.7 for a metal's p."}, "notes": ["Our DFT code projects the states on free atoms' orbitals, made orthogonal by Löwdin's method, and our own script averages over energy, so counts and shares are approximate.", "A shell's centre is the mean energy of the middle 80% of its filled states, over all its element's atoms, and its marks are the means around their 10% and 90% points. Its count includes its share of the bonds, so a formally empty shell has one too.", "What a shell has below the lowest energy that is counted, as in the 2s bands of N, O and F, is left out, so its count can be short.", "Energies are from the valence-band top, and states are counted down to −12 eV. A shell may have gaps between its marks, so its centre is a mean and needn't be a level. Weight in a distant band can pull a mark far out, and the centre too.", "The shares of the highest filled and the lowest empty state are means over any states that are degenerate with them. Those within 0.3 eV can differ, since a flatter band nearby can outweigh that state.", "The rest of the states lies in shells that aren't named, such as most elements' outer s, or in no orbital, as between the atoms.", "The remaining notes are on the crystal's structure and ground state.", "In a crystal of molecules, the gap in r²SCAN+rVV10 was typically 35 to 45% narrower than by G₀W₀ in our tests."], "values": {"filled_shells": {"N 2p": {"electrons_per_atom": 4.2, "centre_eV": -4.68, "lower_mark_eV": -5.4, "upper_mark_eV": -2.0}, "H 1s": {"electrons_per_atom": 0.4, "centre_eV": -4.87, "lower_mark_eV": -5.4, "upper_mark_eV": -4.1}, "F 2p": {"electrons_per_atom": 5.7, "centre_eV": -0.88, "lower_mark_eV": -4.5, "upper_mark_eV": -0.1}}, "shares_within_0.3_eV_of_the_valence_band_top_percent": {"F 2p": 94, "N 2p": 5, "the rest": 1}, "shares_within_0.3_eV_of_the_conduction_band_bottom_percent": {"H 1s": 62, "F 2p": 1, "the rest": 37}, "shares_of_the_highest_filled_state_percent": {"F 2p": 87, "N 2p": 12, "the rest": 1}, "shares_of_the_lowest_empty_state_percent": {"H 1s": 62, "F 2p": 1, "the rest": 37}}, "structure": {"cell": {"a": 8.258, "b": 3.514, "c": 8.11}, "sites": [["N", "4g", 0.25, 0.4699, 0.25], ["H", "2a", 0, 0, 0], ["H", "2b", 0.5, 0, 0], ["H", "8i", 0.1578, 0.3608, 0.7059], ["H", "8i", 0.2067, 0.3005, 0.1562], ["F", "4e", 0.1376, 0, 0], ["F", "4h", 0, 0.0659, 0.6373]], "relaxed_in": "r²SCAN+rVV10", "starting_structure": "a measured one from the Crystallography Open Database"}, "ground_state": {"method": "r²SCAN+rVV10", "program": "our DFT code", "energy_above_hull_meV_per_atom": 0, "magnetic_order": "none"}, "notes_on_the_results": {"notes": ["The remaining notes are on the crystal's structure and ground state.", "Its volume ends 7% smaller than in the measured structure from which it began. The calculation leaves out thermal and zero-point expansion."]}, "run_times": {"this_property": ["Our DFT code, r²SCAN+rVV10 single point with density of states (32 atoms, 63 k-points, 784-point k-mesh for the density of states): 21 s on 16 vCPUs (Intel Xeon)."]}}